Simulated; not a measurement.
{"formula": "CsCdBr2F", "space_group": "P4/mmm", "property": "spin–orbit splittings at the band edges", "method": {"name": "r²SCAN with spin–orbit coupling", "program": "dft", "known_error": "In our tests on 11 semiconductors with no atom heavier than tellurium, r²SCAN's split-off energies were typically 5% under the measured ones (in Carrier and Wei, arXiv:cond-mat/0403409), while its gaps are usually too narrow, and its spin splittings have had only one test against measurement (Sakano et al., arXiv:1205.3005)."}, "notes": ["The bands, and so the gap, were made self-consistent with spin–orbit coupling, with no atom moved.", "The crystal has an inversion, which with time reversal keeps every level twofold, so no band's spins are split.", "The remaining notes are on the crystal's structure and ground state.", "The gap of a halide in r²SCAN+rVV10 is typically 25 to 35% too narrow, by our tests."], "structure": {"cell": {"a": 5.622, "c": 4.39}, "sites": [["Cs", "1a", 0, 0, 0], ["Cd", "1d", 0.5, 0.5, 0.5], ["Br", "2e", 0, 0.5, 0.5], ["F", "1c", 0.5, 0.5, 0]], "relaxed_in": "r²SCAN+rVV10", "starting_structure": "a calculated one from the Alexandria database"}, "values": {"r²SCAN_gap_without_the_coupling_eV": 2.26, "r²SCAN_gap_with_the_coupling_eV": 2.22, "valence_top_at": "A", "conduction_bottom_at": "Γ", "valence_spin_splitting_meV": 0, "valence_spin_splitting_coefficient_α_eV_Å": 0, "conduction_spin_splitting_meV": 0, "conduction_spin_splitting_coefficient_α_eV_Å": 0}, "ground_state": {"method": "r²SCAN+rVV10", "program": "dft", "energy_above_hull_meV_per_atom": 58, "magnetic_order": "none"}, "notes_on_the_results": {"notes": ["Without the coupling, neither edge is a threefold level that lies clear of the other bands, so no split-off energy is given."]}, "run_times": {"this_property": ["r²SCAN single point, 2 runs (5 atoms): 5 s (72 k-points) and 9 s (300 k-points) on 4 vCPUs (Intel Xeon).", "r²SCAN single point with band energies, 2 runs (5 atoms, 72 k-points): 7 s (bands at 19 k-points) and 10 s (bands at 62 k-points) on 4 vCPUs (Intel Xeon).", "r²SCAN+SOC single point with band energies (5 atoms, 72 k-points, with a search for the band edges over many further k-points): 8 s on 16 vCPUs (Intel Xeon).", "Together these used 4.2 vCPU-minutes."]}}